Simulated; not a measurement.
{"formula": "C2H8Br2CdN4S2", "space_group": "Pnma", "property": "Bader charges", "method": {"name": "r²SCAN+rVV10, with Bader's analysis of the density", "program": "our DFT code", "known_error": "In our tests on over 100 crystals, our DFT code's and VASP's mean charges of an element differed by 0.01 e in the median, and by about 0.3 e at most, in perchlorates, where our DFT code's match a calculation with all the electrons."}, "notes": ["A Bader charge is not an oxidation state: in a salt it's usually smaller, and in an alloy it also counts how the atoms share the space.", "Our own script averages the atoms' charges, and gives any maximum of the density on a bond between two like atoms of a non-metal or metalloid to those atoms.", "The remaining notes are on the crystal's structure and ground state.", "In a crystal of molecules, the gap in r²SCAN+rVV10 was typically 35 to 45% narrower than by G₀W₀ in our tests."], "structure": {"cell": {"a": 12.396, "b": 13.692, "c": 5.907}, "sites": [["Cd", "4c", 0.1435, 0.25, 0.2266], ["C", "8d", 0.122, 0.5071, 0.1612], ["N", "8d", 0.1243, 0.6004, 0.2223], ["N", "8d", 0.132, 0.0145, 0.9436], ["H", "8d", 0.1119, 0.62, 0.3849], ["H", "8d", 0.1274, 0.6536, 0.1028], ["H", "8d", 0.1279, 0.0843, 0.887], ["H", "8d", 0.1391, 0.5395, 0.8276], ["S", "8d", 0.1065, 0.0791, 0.3712], ["Br", "4c", 0.113, 0.25, 0.7806], ["Br", "4c", 0.3641, 0.25, 0.2337]], "relaxed_in": "r²SCAN+rVV10", "starting_structure": "a measured one from the Crystallography Open Database"}, "values": {"mean_charges_e": {"Cd": 0.99, "C": 1.05, "N": -1.3, "H": 0.47, "S": -0.16, "Br": -0.66}, "mean_basin_volumes_Å3": {"Cd": 18.9, "C": 6.4, "N": 15.8, "H": 3.4, "S": 27.5, "Br": 37.0}}, "ground_state": {"method": "r²SCAN+rVV10", "program": "our DFT code", "energy_above_hull_meV_per_atom": 68, "magnetic_order": "none"}, "notes_on_the_results": {"notes": ["The remaining notes are on the crystal's structure and ground state.", "Its volume ends 5% smaller than in the measured structure from which it began. The calculation leaves out thermal and zero-point expansion."]}, "run_times": {"this_property": ["Our DFT code, r²SCAN+rVV10 single point with Bader charges (76 atoms, 40 k-points): 64 s on 16 vCPUs (Intel Xeon)."]}}